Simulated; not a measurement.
{"formula": "Mo5GeB2", "space_group": "I4/mcm", "property": "optical response and colour of a metal", "method": {"name": "r²SCAN", "program": "dft", "known_error": "In our tests on 21 metals, its reflectance near 633 nm missed the measured one by 4 percentage points in the median, but by 19 to 28 in copper, TiN and AuAl₂, and in an earlier test by 38 in VN."}, "notes": ["The spectrum is that of independent particles, without local fields or spin–orbit coupling. The free electrons' damping isn't calculated, but taken as 0.1 eV. The transitions between bands are smeared by 0.1 eV, and their lifetimes, which would smooth peaks and dips, are left out.", "A reflectance is a flat surface's at normal incidence, and the colour is that of its mirror reflection in daylight. They and ε are means over polarisations. The film is free-standing and has that mean ε, and the sunlight is AM1.5G. The sphere is far smaller than the wavelength, and a value for a range is a mean over photon energy. The dip is the lowest clear local minimum from 390 to 750 nm, and its place is only rough.", "The lowest plasmon is taken as the first energy at which ε₁ rises through zero with an ε₂ under 2, or under 5 if that zero is sharp. The strongest peak of energy loss can lie far higher. Over 8 eV ε₁ often grazes zero, so the plasmon can be many eV wide, and another zero could have counted. Its energy hasn't been tested against measurement."], "structure": {"cell": {"a": 6.07, "c": 11.158}, "sites": [["Mo", "4c", 0, 0, 0], ["Mo", "16l", 0.161, 0.661, 0.1369], ["Ge", "4a", 0, 0, 0.25], ["B", "8h", 0.3761, 0.8761, 0]], "relaxed_in": "r²SCAN", "starting_structure": "a calculated one, made by putting other elements into a structure from the Materials Project or the Crystallography Open Database and relaxing it with the learned potential PET-OMat"}, "values": {"unscreened_plasma_energy_of_free_electrons_eV": 4.82, "polarisation_of_plasmon_and_onset": "none, as they are those of the mean ε", "lowest_plasmon_eV": 23.53, "interband_onset_eV": null, "reflectance_percent": {"450 nm": 46, "550 nm": 52, "633 nm": 59, "650 nm": 61}, "permittivity_at_633_nm": {"ε1": -6.3, "ε2": 16}, "dip_in_reflectance": {"wavelength_nm": 410, "reflectance_percent": 45}, "interband_ε2": {"0.5 eV": 149, "0.75 eV": 78, "1 eV": 55, "1.25 eV": 34, "1.5 eV": 21, "2 eV": 15, "3 eV": 14, "5 eV": 13}, "plasmonic_quality_−ε1/ε2_at_633_nm": 0.41, "colour_CIELAB": {"L*": 78, "a*": 2, "b*": 6, "C*": 7}, "sunlight_absorbed_by_an_opaque_piece_percent": 34, "daylight_through_a_10_nm_film_percent": 28, "width_of_hyperbolic_range_eV": 0.0, "absorption_of_a_small_sphere_in_water_um2_per_um3": {"400 to 700 nm": 16, "700 to 1350 nm": 3.7}, "mean_interband_ε2_from_800_to_2500_nm": 59}, "ground_state": {"method": "r²SCAN", "program": "dft", "energy_above_hull_meV_per_atom": 27, "magnetic_order": "none"}, "notes_on_the_results": {"notes": ["The free electrons' plasma energy is 4.82 eV (4.8 across c and 4.9 along c). The mean ε₁ first rises through zero at 2.53 eV, but with an ε₂ of 15 that is too damped to count as a plasmon. The lowest zero that is sharp, or has little loss, is the plasmon at 23.53 eV.", "The mean ε₂ of the transitions between bands is already over 1 at 0.3 eV, the lowest energy that is looked at, so no onset is given. A clear window, in which it stays under 1 just above the plasmon, is looked for only where the plasmon lies under 5 eV.", "At 633 nm, depending on the polarisation, it reflects 60% across c and 57% along c, a contrast of 3 points.", "The absorption of a small sphere of it in water has no strong, clear peak between 0.5 and 5 eV, but rises to 39 μm² per μm³ by 5 eV. The sphere's plasmon needs ε₁ near −3.5 and a small ε₂.", "From 4.38 eV to 4.72 eV, ε₁ is negative for one polarisation and positive for another. But to count as hyperbolic it has to be larger in size than ε₂ in both, and no such range is 0.05 eV wide. Within that stretch it comes nearest at 4.45 eV, where ε is −0.93 + 17i across c and 0.74 + 14i along c."]}, "run_times": {"this_property": ["r²SCAN single point with independent-particle optics (16 atoms, 288 k-points, 144-point k-mesh for the optics, 208 bands, k·p interpolation between the k-points): 2.7 min on 4 vCPUs (AMD EPYC)."]}}